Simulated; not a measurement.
{"formula": "Fr2ZnSe2", "space_group": "Ibam", "property": "electric field gradients and quadrupole couplings", "method": {"name": "r²SCAN+rVV10", "program": "dft", "known_error": "In our tests on 74 crystals, 83 quadrupole couplings of various elements lay typically 10% from the measured ones, and within 25% four times in five, though small ones can be far off."}, "notes": ["The gradients are for atoms at rest. Vzz is the tensor's principal value of largest size. A coupling is the size of eQVzz/h, for the isotope's tabulated quadrupole moment Q (Stone, IAEA, INDC(NDS)-0833, 2021).", "We haven't compared a gradient at Fr with measurement, so the known error doesn't cover it.", "The values leave out spin–orbit coupling.", "The remaining notes are on the crystal's structure and ground state.", "Nearly all the compounds of Fr from which the hull is built are copies of like elements' compounds, so a missing competing phase is likelier than usual.", "The gap in r²SCAN+rVV10 is typically 20 to 30% too narrow, by our tests."], "structure": {"cell": {"a": 7.497, "b": 14.561, "c": 6.671}, "sites": [["Fr", "8j", 0.1693, 0.351, 0], ["Zn", "4a", 0, 0, 0.25], ["Se", "8j", 0.1721, 0.0929, 0]], "relaxed_in": "r²SCAN+rVV10", "starting_structure": "a guess, made by putting other elements into another crystal's structure, with its cell estimated from like compounds, by learned potentials and a fit to DFT's volumes"}, "values": {"sites": {"Fr": {"Vzz_1e21_V_per_m2": -11.1, "asymmetry": 0.53}, "Zn": {"Vzz_1e21_V_per_m2": -1.56, "asymmetry": 0.45, "Vzz_axis": "along c", "isotope": "67Zn", "quadrupole_coupling_size_MHz": 4.61, "highest_NQR_line_MHz": 1.33}, "Se": {"Vzz_1e21_V_per_m2": -12.7, "asymmetry": 0.32}}}, "ground_state": {"method": "r²SCAN+rVV10", "program": "dft", "energy_above_hull_meV_per_atom": 0, "magnetic_order": "none"}, "run_times": {"this_property": ["r²SCAN+rVV10 single point with electric field gradients (10 atoms, 120 k-points): 52 s on 4 vCPUs (Intel Xeon)."]}}